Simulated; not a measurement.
{"formula": "GaAl3N4", "space_group": "P-43m", "property": "point defect", "of": {"defect": "interstitial Al"}, "method": {"name": "HSE06 supercell at one k-point, with the atoms held where r²SCAN left them after a search in PBEsol, and corrected for its size", "program": "VASP 6.6.1, with our DFT code for the band gap and the permittivities, and pydefect 0.10.1 for the correction", "known_error": "This sort of defect wasn't checked systematically, but donors' levels deeper than 0.1 eV were 0.3 eV from measured ones on average, and anion vacancies' 0.5 eV."}, "notes": ["VASP then ran HSE06 on six of the defect's structures and on the perfect cell, with the atoms held. Those are the states that were stable in r²SCAN or might become so, and the hybrid hasn't tested any other charge. The valence-band top is the perfect cell's highest level, moved by r²SCAN's step from its k-point to the true top, and the gap of 4.6 eV is HSE06's by our DFT code.", "Each charge's spin was chosen in PBEsol, at a k-point that splits degenerate levels, so a higher one may be the true one. Only its likeliest places were calculated, so a lower one may have been missed. Only the nearest neighbours are listed, so longer bonds may be left out.", "The remaining notes are on the crystal's structure and ground state.", "The gap in r²SCAN is typically 20 to 30% too narrow, by our tests."], "caution": "Some of these results are doubtful; see the notes after them.", "structure": {"cell": {"a": 4.401}, "sites": [["Ga", "1a", 0, 0, 0], ["Al", "3c", 0, 0.5, 0.5], ["N", "4e", 0.2555, 0.2555, 0.2555]], "relaxed_in": "r²SCAN", "starting_structure": "a calculated one from the Open Quantum Materials Database"}, "values": {"host_band_gap_eV": 4.63, "stable_charges": null, "transition_levels": [{"charges": "+3/+2", "above_valence_band_eV": 3.5, "below_conduction_band_eV": 1.13}, {"charges": "+2/0", "above_valence_band_eV": null, "below_conduction_band_eV": null}, {"charges": "0/-1", "above_valence_band_eV": 4.3, "below_conduction_band_eV": 0.33}]}, "ground_state": {"method": "r²SCAN", "program": "our DFT code", "energy_above_hull_meV_per_atom": 20, "magnetic_order": "none"}, "notes_on_the_results": {"notes": ["Charges from +3 to −1 were calculated, in a supercell of 72 atoms whose images lie 9.8 Å apart. There, at one mean-value k-point, away from Γ, VASP relaxed 14 defect structures with PBEsol, and then, with r²SCAN, the best at each charge that the defect held. A relaxation stops, often at its first step in the second functional, once it is predicted to gain under 4 meV more in the first or 8 meV in the second, and that gain is counted. One that runs out of steps may have up to 50 meV left. The size correction (after Kumagai and Oba) uses a static permittivity of 8.4.", "The study in r²SCAN has these doubts. At a charge of +2 the electron is loosely trapped. In our tests such ones came out up to 1.1 eV deeper than in HSE06, so that charge's energy and levels aren't settled. The closed shell at a charge of +1 came out unstable beside a stable open one, from whose structure it wasn't started. So a lower form or spin of it may have been missed, and its energy and levels aren't settled. Whether a charge more negative than +2 is stable isn't known, since that turns on an energy that this method can't give. The hybrid ran only on its structures, so a level beside a charge of +1 isn't settled here either.", "As the Fermi level rises through the gap, the defect's charge seems to go from +3 to +2, then 0, then −1. (+3/+2) lies 3.50 eV above the valence-band top and 1.13 eV below the conduction-band bottom. (+2/0) isn't settled, and came out 3.94 eV above the valence-band top and 0.69 eV below the conduction-band bottom. It takes more than one electron at once, but there the charge +1 lies 0.03 eV higher, so near that a negative U isn't shown. (0/−1) lies 4.30 eV above the valence-band top and 0.33 eV below the conduction-band bottom.", "Counting from the valence-band top, the study from r²SCAN's energies, in the same gap, has (+3/+2) at 2.99 eV; (+2/0) unsettled at 4.19 eV; (0/−1) at 4.37 eV. That study's energy at a charge of +2 isn't plain r²SCAN's, whose self-interaction tends to spread a carrier. The trapped electron's energy is taken from its orbital, as calculated in the same structure without that carrier. Not all of that study's levels are settled.", "At a charge of +3, it has 4 N at 1.83 Å. At a charge of +2, with one unpaired electron and 40% of the atoms' spin on one Ga, it has 4 N at 1.80 to 1.85 Å. At a charge of 0, with one unpaired electron and 34% of the atoms' spin on one Ga, it has 4 N at 1.80 to 1.85 Å, and one Ga atom has moved 0.7 Å away from it. At a charge of −1, it has 4 N at 1.82 Å, and 2 Ga atoms have moved 0.7 Å away from it.", "With self-interaction taken out, the study in r²SCAN traps an electron 1.64 eV from the conduction-band bottom, at a charge of +2. Methods can differ by half an eV or more on such a carrier, even on one structure.", "HSE06 often makes so wide a gap too narrow, by a few tenths of an eV or, in the widest, by over 2 eV, so levels may lie further from one edge or both than is given, and one just inside the true gap may be missed.", "The remaining notes are on the crystal's structure and ground state.", "Another structure of this formula, one from Alexandria in space group Pmn2_1, lies 18 meV per atom below the crystal."]}, "run_times": {"this_property": ["Our DFT code, r²SCAN single point (8 atoms, 5×5×5 k-mesh): 5 s on 4 vCPUs (AMD EPYC).", "Our DFT code, HSE06 single point with band energies (8 atoms, 54 k-points, bands at 1 k-point): 8 s on 16 vCPUs (AMD EPYC).", "Our DFT code, r²SCAN single point with band energies (8 atoms, 256 k-points, bands at 4 k-points): 6 s on 4 vCPUs (AMD EPYC).", "Our DFT code, r²SCAN DFPT Γ-point phonons, permittivity and Born charges with their ground state (8 atoms, 5×5×5 k-mesh, further k-points of its own for the field's response): 20 s on 4 vCPUs (AMD EPYC).", "pydefect, finite-size charge corrections, 24 runs: 2 to 5 s each on 4 vCPUs, summing to 74 s.", "Its runs, timed or not, include those on the perfect crystal, and the semilocal search for the defect's structures."]}}